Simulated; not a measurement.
{"formula": "Al2O3", "space_group": "C2/m", "property": "point defect", "of": {"defect": "S on O's site", "site": ["O", "4i", 0.1606, 0, 0.6089]}, "method": {"name": "r²SCAN supercell at one k-point, searched from several starting structures in PBEsol, relaxed in VASP, given its energies by single points in our DFT code, corrected for its size, and set against HSE06's band edges, with VASP's changes of energy in a larger supercell of 190 atoms", "program": "VASP 6.6.1 for the supercells' structures, with our DFT code for their energies, our DFT code for the band edges and the permittivity, and pydefect 0.10.1 for the correction", "known_error": "This sort of defect wasn't checked systematically, but donors' levels deeper than 0.1 eV were 0.4 eV from measured ones on average, and anion vacancies' 0.6 eV; formation energies were 0.5 eV off for Schottky and Frenkel pairs, nearly all in halides, and a like calculation of neutral oxygen vacancies was 0.8 eV off; those tests had no larger supercell. All those tests but the oxygen vacancies' had VASP's energies for the supercells, and not our DFT code's. The cells weren't relaxed again in our DFT code, which would usually change the energies only slightly. A capture's relaxation and emission peak are more sensitive to that."}, "notes": ["The remaining notes are on the crystal's structure and ground state.", "A real form can lie above another if it is made at high pressure or temperature. DFT can also misrank two forms, as r²SCAN puts rutile above anatase, and hcp Co above bcc.", "The gap in r²SCAN is typically 20 to 30% too narrow, by our tests."], "structure": {"cell": {"a": 11.809, "b": 2.91, "c": 5.62, "beta": 104.05}, "sites": [["Al", "4i", 0.0904, 0, 0.2957], ["Al", "4i", 0.342, 0, 0.1828], ["O", "4i", 0.1606, 0, 0.6089], ["O", "4i", 0.1735, 0, 0.067], ["O", "4i", 0.4952, 0, 0.7573]], "relaxed_in": "r²SCAN", "starting_structure": "a measured one from the Crystallography Open Database"}, "values": {"host_band_gap_eV": 6.56, "stable_charges": [4, 2, 1, 0], "further_charges_may_be_stable": true, "transition_levels": [{"charges": "+4/+2", "above_valence_band_eV": 0.67, "below_conduction_band_eV": 5.9}, {"charges": "+2/+1", "above_valence_band_eV": 1.19, "below_conduction_band_eV": 5.37}, {"charges": "+1/0", "above_valence_band_eV": 1.35, "below_conduction_band_eV": 5.21}], "formation_energy_with_fermi_level_at_valence_band_top_eV": {"+4": -2.3, "+3": -1.44, "+2": -0.97, "+1": 0.22, "0": 1.57}, "formation_energy_with_fermi_level_in_mid_gap_eV": 1.57, "growth_for_these_energies": {"favours_the_defect": "most", "chemical_potentials_from_elements_at_0_K_eV": {"S": 0.0, "O": -3.41}, "in_equilibrium_with": ["solid Al₂S₃ from the Materials Project"]}, "unpaired_electrons": {"+4": 0, "+2": 0, "+1": 1, "0": 0}, "capture_of_a_carrier": {"charge_before": 1, "captures": "electron", "zero_phonon_line_eV": 5.21, "relaxation_energy_eV": 1.2, "mean_phonon_energy_meV": 73, "huang_rhys_factor": null, "classical_barrier_to_nonradiative_capture_eV": null, "emission_peak_if_radiative_eV": 4.01, "emission_width_at_300_K_eV": 0.74}}, "ground_state": {"method": "r²SCAN", "program": "our DFT code", "energy_above_hull_meV_per_atom": 21, "magnetic_order": "none"}, "notes_on_the_results": {"notes": ["Charges from +4 to −2 were calculated, in a supercell of 100 atoms whose images lie 10.2 Å apart. There, at one mean-value k-point, away from Γ, VASP relaxed 109 defect structures with PBEsol, and then, with r²SCAN, the best at each charge that the defect held. A relaxation stops, often at its first step in the second functional, once it is predicted to gain under 4 meV more in the first or 8 meV in the second, and that gain is counted. One that runs out of steps may have up to 50 meV left. The size correction (after Kumagai and Oba) uses a static permittivity of 8.0 to 8.5 by axis. Each of three sites of O had its own search through the charges. The numbers here are for the site O1, on which the defect costs least in r²SCAN, to within 0.1 eV, in mid-gap.", "Aligned by the mean electrostatic potential, HSE06's valence-band top lies 0.91 eV below r²SCAN's, and its conduction-band bottom 0.09 eV above r²SCAN's, whose gap is 5.56 eV with the supercell's settings. Unless it is said below, a deep level stays put while those edges move, so its depth changes by that edge's shift.", "The formation energies and levels are from single points in our DFT code with r²SCAN, at the same k-point, on the structures that VASP relaxed: the perfect cell's and the defect's at charges of +4, +3, +2, +1 and 0. The elements' energies are our DFT code's too, as the chemical potentials are. The structures, the spins, the orbitals that decide which states count, the changes in the larger supercell and the relaxation that follows a capture are VASP's. So are r²SCAN's own gap and band edges above, and the energy by which the perfect crystal traps a carrier, which therefore compares only roughly with the energies here. Any other structure's energy is VASP's, plus the two codes' difference at the nearest of those charges.", "With r²SCAN, VASP also relaxed the states that are stable or nearly so in a larger supercell, of 190 atoms whose images lie 12.9 Å apart, and corrected them likewise. That changed their energies by +0.43 eV at +4, +0.25 eV at +3, +0.14 eV at +2, 0.00 eV at +1 and −0.06 eV at 0. The results include those changes, while the structures, the relaxation that follows a capture and any other state's energy are the first cell's. Counting from the valence-band top, the first cell alone gave (+4/+2) at 0.81 eV; (+2/+1) at 1.33 eV; (+1/0) at 1.41 eV. A still larger cell might move (+4/+2) and (+2/+1) by up to as much again, either way.", "The level (+4/+2) takes more than one electron at once (negative U), and there the charge +3 lies 0.20 eV higher.", "At a charge of 0, it has 3 Al at 2.14 to 2.24 Å, where O had 3 Al at 1.75 to 1.87 Å, and lies 0.5 Å off the site. At a charge of +1, with one unpaired electron and 55% of the atoms' spin on one S, it has 3 Al at 2.18 to 2.30 Å, where O had 3 Al at 1.75 to 1.87 Å, and lies 0.4 Å off the site. At a charge of +2, it has 1 O at 1.72 Å, where O had 3 Al at 1.75 to 1.87 Å (of which 3 Al are now 2.25 to 2.60 Å away), and lies 0.7 Å off the site, and one O atom has moved 0.7 Å towards the defect's site. At a charge of +4, it has 2 O at 1.64 Å, where O had 3 Al at 1.75 to 1.87 Å (of which 3 Al are now 2.40 to 2.92 Å away), and lies 0.8 Å off the site, and one Al atom has moved 1.4 Å away from the defect's site.", "At a charge of +1 the defect can capture an electron from the conduction-band bottom, which frees 5.21 eV. The atoms then move, by 2.0 amu^½ Å in mass-weighted distance, and give 1.20 eV to phonons, so the emission peaks at 4.01 eV. Of that relaxation, 0.42 eV is the correction for the cell's size, mostly for the ions' polarisation beyond it. The motion and its forces are only those within the cell. By the forces that set off that motion, the phonons' mean energy is 73 meV. That makes the band 0.70 eV wide at half its height in the cold, and 0.74 eV at 300 K. The classical barrier to capture and the Huang–Rhys factor are too sensitive to the small forces that were left on the initial structure to be given. Any error in HSE06's gap passes into these energies. Stiff modes rule the phonons' mean energy, so a Huang–Rhys factor made from it would be a lower bound. In our tests in GaN, this method's emission peaks were 0.15 to 0.9 eV too low.", "The levels on the other sites are only for information, and are from r²SCAN's energies in the first supercell, counted from HSE06's valence-band top. On O2 it costs 0.88 eV more in mid-gap, and has (+4/+1) at 1.17 eV; (+1/0) at 1.45 eV. On O3 it costs 1.42 eV more in mid-gap, and has (+2/+1) at 1.29 eV; (+1/0) at 2.19 eV.", "O₂ is taken as no richer than at 1000 K and 1 bar, and all else is at 0 K. With the Fermi level less than 0.57 eV above the valence-band top its energy is below zero, so it would form until it had pushed the Fermi level back.", "The size correction reaches 3.4 eV in the first supercell, so the energy at a charge of +4 and +3 is less sure. The level (+4/+2) lies inside r²SCAN's own valence band, and would leave the gap if it moved with that edge to HSE06's. By this method, the last hole at a charge of +4 is bound hardly more deeply, if at all, than one that traps itself in the perfect crystal, which gains 0.68 eV with its self-interaction avoided. So it may belong or pass to the host, and that charge may not be stable. The charge +1 is stable by only 0.08 eV, which is within this method's error, so it may not be stable at all. No charge more positive than +4 was calculated, though it may reach one, so a level may be missing, and the formation energy too high. An electron that might trap itself beside it wasn't sought. Only the nearest neighbours are listed, so longer bonds may be left out. An element's sites are numbered in the order in which the structure lists them. HSE06 often makes so wide a gap too narrow, by a few tenths of an eV or, in the widest, by over 2 eV, so levels may lie further from one edge or both than is given, and one just inside the true gap may be missed. The edges' error also passes into the formation energies of charged states, and of those with a shallow or localised carrier.", "The remaining notes are on the crystal's structure and ground state.", "The crystal lies 21 meV per atom above another structure of this formula, a measured one (COD 2300448) in space group R-3c."]}, "run_times": {"this_property": ["Our DFT code, r²SCAN single point, 7 runs: from 4 s (10 atoms, 96 k-points) to 78 s (100 atoms, 1 k-point, spin-polarised, charged cell) on 4 vCPUs, summing to 5.0 min.", "Our DFT code, HSE06 single point with band energies (10 atoms, 80 k-points, bands at 3 k-points): 26 s on 16 vCPUs (AMD EPYC).", "Our DFT code, r²SCAN single point with band energies (10 atoms, 200 k-points, bands at 4 k-points): 7 s on 4 vCPUs (AMD EPYC).", "Our DFT code, r²SCAN DFPT Γ-point phonons, permittivity and Born charges with their ground state (10 atoms, 96 k-points, further k-points of its own for the field's response): 26 s on 4 vCPUs (Intel Xeon 6975P-C).", "pydefect, finite-size charge corrections, 115 runs: 2 to 3 s each on 4 vCPUs, summing to 4.0 min.", "Its runs, timed or not, include those on the perfect crystal, and any on an element, but not those behind its hull of competing phases."]}}